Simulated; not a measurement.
{"formula": "TlInTe2", "space_group": "I4/mcm", "property": "relaxed structure and ground state", "method": {"name": "BLYP", "program": "dft", "in_general": "The crystal is relaxed with density functional theory in a plane-wave PAW code, using BLYP, a GGA functional, with spin. DFT starts from a learned potential's guess (PET-MAD or PET-OMat) where that lies near the starting structure, and from the starting structure too where the guess goes far. A few collinear magnetic orders are tried wherever a moment survives, and the relaxation keeps the starting symmetry unless such an order lowers it. All this is at 0 K, for perfectly ordered crystals, without zero-point energy, spin–orbit coupling, a Hubbard U or long-range dispersion forces.", "caveats": ["Spin–orbit coupling, which is left out, may narrow or close this gap. In our tests on 202 insulators with thallium, pooled over methods from PBE and r²SCAN to hybrids and G₀W₀, it took 0.15 eV off the gap in the median, and up to 1.0."]}, "values": {"volume_Å3_per_atom": 39.62, "density_g_per_cm3": 6.02, "formation_energy_eV_per_atom": -0.411, "band_gap_eV": 0.95, "least_direct_gap_eV": 1.01, "magnetic_order": "none"}, "structure": {"cell": {"a": 9.157, "c": 7.56}, "sites": [["Tl", "4a", 0, 0, 0.25], ["In", "4b", 0, 0.5, 0.25], ["Te", "8h", 0.1701, 0.6701, 0]], "relaxed_in": "BLYP", "starting_structure": "a measured one from the Crystallography Open Database", "before_relaxation": {"space_group": "I4/mcm", "cell": {"a": 8.478, "c": 7.185}, "sites": [["Tl", "4a", 0, 0, 0.25], ["In", "4b", 0, 0.5, 0.25], ["Te", "8h", 0.18, 0.68, 0]]}}, "measured": ["Measured at an unlisted temperature: a = 8.478 Å and c = 7.185 Å (Banys et al., Materials Letters 9, 269, 1990; COD 1537729). The relaxed volume is 22.8% larger. In the measured cell, the relaxed fractional coordinates put every atom within 0.12 Å of its measured place."], "notes_on_the_results": {"notes": ["Relaxed TlInTe₂: space group I4/mcm, 8 atoms in the primitive cell, 39.62 Å³ per atom, 6.02 g/cm³", "Neighbours: Tl has 2 Tl at 3.78 Å (180° apart). In has 4 Te at 2.90 Å [InTe₄ tetrahedron, angles 99 to 115°]. Te has 2 In at 2.90 Å (81° apart). The shortest In–In distance is 3.78 Å.", "The strongest bonds, judged by their lengths, form chains, and the shortest contact between those is Tl–Te at 3.89 Å.", "Formation energy: −0.411 eV per atom, from hcp Tl (space group P6_3/mmc), tetragonal In (space group I4/mmm) and trigonal Te (space group P3_121).", "Magnetism: no moments survive from a start with parallel spins.", "Band gap (BLYP): 0.95 eV, indirect, from a point near k = (0.25, 0.25, 0) to a point near k = (0.5, 0.5, 0.25). The least direct gap is 1.01 eV, at the zone-boundary point k = (1, 0, 0). Spin–orbit coupling, which is left out, may narrow or close this gap. In our tests on 202 insulators with thallium, pooled over methods from PBE and r²SCAN to hybrids and G₀W₀, it took 0.15 eV off the gap in the median, and up to 1.0. Here k is in the reciprocal axes of the conventional cell."]}, "run_times": {"this_calculation": ["BLYP single point (8 atoms, 32 k-points, spin-polarised): 10 s on 4 vCPUs (Intel Xeon).", "BLYP relaxation, 2 runs (8 atoms): 16 s (5×5×5 k-mesh, 2 steps) and 40 s (4×4×4 k-mesh, 8 steps) on 4 vCPUs (Intel Xeon).", "BLYP single point with band energies, 2 runs (8 atoms, 3×3×3 k-mesh): 9 s (bands at 21 k-points) and 16 s (bands at 38 k-points) on 4 vCPUs.", "Together these used 6.1 vCPU-minutes."]}}